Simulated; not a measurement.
{"material": "CaAu₅ on Si(111)", "family": "metallic compounds on silicon and germanium", "design": {"semiconductor": "Si", "face": "(111)", "contact": "CaAu5"}, "name": "CaAu₅ on Si(111)", "semiconductor": "Si", "semiconductor_face": "(111)", "contact": "CaAu5", "contact_structure": "relaxed from COD 1510549", "contact_space_group": "F-43m", "spin": "none, so any magnetic order is left out", "terminating_element": null, "segregated_element": null, "method": "Periodic cells of alternating semiconductor and contact, each with two interfaces and its own orientation of the contact, which takes the strain. The learned potential PET-MAD chose each cell's endings and arrangement. Our DFT code then relaxed all but the semiconductor's middle in r²SCAN (PAW, 480 eV). A barrier joins r²SCAN's Fermi level to the bulk's HSE06 band edges through the electrostatic potential in that middle, with spin–orbit coupling in the valence edge. It and the interface energy are means of the cell's two interfaces. The interface energy is against the bulk semiconductor and the strained contact, whose strain energy is the learned potential's, at the chemical potentials given, which are in the middle of any range that is left free, and against the pure element for any added atoms. That with no reservoir has each cell at the potentials that favour it least, of those that the two crystals allow. A relaxation has settled once its forces are under 0.12 eV/Å and the next step promises under 0.03 eV, or once they are under 0.35 eV/Å and two steps have gained under 0.03 eV.", "check_against_measurements": {"summary": "This method failed its comparison with measurements on such contacts. Against published barriers of 12 compound contacts on Si and Ge, half of them sputtered nitrides and most with one reading, it was 0.30 eV off (root mean square). The difference between two contacts was 0.36 eV off, which is worse than the 0.26 eV of predicting none, and had the right sign in only 7 of 18 pairs that differ by 0.2 eV or more. Three of the nitrides, including the worst miss, had an amorphous layer at the interface, which the calculation lacks, but it fails without them too. SiGe and interface energies are unchecked. So these values are this method's, and aren't known to be a real contact's.", "properties": {}}, "notes": ["every interface is clean and at 0 K; the search lets the outer 3 to 4 Å of each crystal mix, which for a reactive metal can take up most or all of the contact, as that may be only 11 Å thick", "the search is short and can miss the lowest arrangement, and the barriers have no image lowering or band bending", "the k-mesh is shifted to leave out the zone's centre, so states at a band's very edge aren't sampled; a negative barrier means that the Fermi level lies in the band, and its size is rough", "VASP supplied the band edges' small steps from the k-mesh to the true extrema, and the spin–orbit shift"], "electron_barrier_eV": 0.68, "hole_barrier_eV": 0.44, "hse06_band_gap_eV": 1.12, "interface_energy_J_per_m2": 0.16, "interface_energy_with_no_reservoir_J_per_m2": 0.62, "values_are": "means over the cells", "cells_without_a_result": 0, "barrier_standard_error_eV": 0.08, "barrier_standard_error_is": "from the 0.14 eV by which such a contact's cells usually scatter", "chemical_potentials_against_the_elements_eV": {"Si": 0.0, "Ca": -1.34, "Au": -0.27}, "cells": [{"contact_face": "(111)", "contact_strains_percent": [4.7, 4.7], "area_angstrom2": 115.3, "formula": "Au67Ca18Si144", "electron_barrier_eV": 0.7, "hole_barrier_eV": 0.42, "interface_energy_J_per_m2": 0.25, "rough_electron_barriers_at_the_semiconductors_upper_and_lower_faces_from_the_field_in_its_middle_eV": [0.76, 0.65], "k_mesh": [4, 4, 1], "largest_force_eV_per_angstrom": 0.048, "relaxation_settled": true, "thickest_mixed_layer_angstrom": 0.0, "contact_atoms": 85, "contact_atoms_over_3.6_angstrom_from_the_semiconductors": 62, "structure_from_the_learned_potential": {"lattice_angstrom": [[11.539, 0.0, 0.0], [-5.77, 9.993, 0.0], [-1.041, 2.192, 40.843]], "species": ["Au", "Au", "Au", "Au", "Au", "Au", "Au", "Au", "Au", "Au", "Au", "Au", "Au", "Ca", "Au", "Au", "Au", "Au", "Ca", "Ca", "Au", "Au", "Ca", "Ca", "Au", "Si", "Si", "Si", "Si", "Si", "Si", "Si", "Si", "Si", "Si", "Si", "Si", "Si", "Si", "Si", "Si", "Si", "Si", "Si", "Si", "Si", "Si", "Si", "Si", "Si", "Si", "Si", "Si", "Si", "Si", "Si", "Si", "Si", "Si", "Si", "Si", "Si", "Si", "Si", "Si", "Si", "Si", "Si", "Si", "Si", "Si", "Si", "Si", "Si", "Si", "Si", "Si", "Si", "Si", "Si", "Si", "Si", "Si", "Si", "Si", "Si", "Si", "Si", "Si", "Si", "Si", "Si", "Si", "Si", "Si", "Si", "Si", "Si", "Si", "Si", "Si", "Si", "Si", "Si", "Si", "Si", "Si", "Si", "Si", "Si", "Si", "Si", "Si", "Si", "Si", "Si", "Si", "Si", "Si", "Si", "Si", "Si", "Si", "Si", "Si", "Si", "Si", "Si", "Si", "Si", "Si", "Si", "Si", "Si", "Si", "Si", "Si", "Si", "Si", "Si", "Si", "Si", "Si", "Si", "Si", "Si", "Si", "Si", "Si", "Si", "Si", "Si", "Si", "Si", "Si", "Si", "Si", "Si", "Si", "Si", "Si", "Si", "Si", "Si", "Si", "Si", "Si", "Si", "Si", "Ca", "Au", "Au", "Au", "Au", "Au", "Au", "Au", "Ca", "Ca", "Ca", "Ca", "Au", "Au", "Au", "Au", "Au", "Au", "Au", "Au", "Au", "Au", "Au", "Au", "Au", "Au", "Au", "Au", "Au", "Au", "Au", "Au", "Ca", "Ca", "Ca", "Ca", "Au", "Au", "Au", "Au", "Au", "Au", "Au", "Au", "Au", "Au", "Au", "Au", "Au", "Au", "Au", "Au", "Au", "Au", "Au", "Au", "Ca", "Ca", "Ca", "Ca"], "cartesian_positions_angstrom": [[6.543, 5.658, -16.594], [3.995, 0.846, -16.421], [9.776, 0.682, -16.285], [2.696, 8.152, -16.257], [0.924, 5.86, -16.158], [-3.205, 8.418, -16.151], [2.374, 3.391, -16.091], [8.194, 3.493, -16.035], [-0.441, 8.373, -16.131], [-0.494, 3.432, -16.006], [5.498, 8.241, -15.977], [5.362, 3.3, -15.976], [7.034, 0.435, -14.93], [4.33, 5.814, -14.283], [-1.069, 5.337, -13.931], [3.934, 9.009, -13.84], [0.929, 2.022, -13.766], [3.788, 2.571, -13.786], [7.736, 6.186, -13.914], [9.558, 2.158, -13.687], [-4.601, 9.09, -13.724], [1.727, 4.746, -13.647], [1.217, 7.67, -13.64], [-1.713, 9.701, -13.676], [6.735, 2.882, -13.592], [-1.773, 5.539, -11.569], [5.8, 5.56, -11.566], [3.809, 8.929, -11.47], [0.125, 2.15, -11.437], [3.861, 2.257, -11.411], [-3.899, 8.867, -11.428], [7.596, 2.316, -11.378], [1.963, 5.506, -11.374], [-0.041, 8.916, -11.358], [-1.87, 3.327, -10.695], [3.898, 6.691, -10.671], [-3.782, 6.614, -10.699], [7.658, 0.053, -10.633], [0.044, 6.682, -10.584], [5.743, 9.962, -10.57], [3.797, 0.021, -10.577], [1.951, 3.313, -10.524], [5.725, 3.426, -10.544], [9.64, 3.319, -8.301], [-3.811, 6.639, -8.306], [3.858, 6.671, -8.286], [7.693, 0.02, -8.267], [0.023, 6.657, -8.234], [5.761, 9.978, -8.225], [-1.939, 9.997, -8.225], [1.928, 3.324, -8.192], [5.759, 3.354, -8.207], [5.794, 7.749, -7.479], [7.717, 4.432, -7.476], [1.942, 7.789, -7.472], [-1.911, 7.763, -7.471], [9.616, 1.11, -7.461], [5.768, 1.119, -7.463], [0.0, 4.437, -7.457], [3.842, 4.464, -7.446], [1.909, 1.102, -7.442], [7.693, 4.442, -5.104], [5.77, 7.773, -5.104], [9.616, 1.11, -5.104], [0.0, 4.442, -5.104], [-1.923, 7.773, -5.104], [1.923, 1.11, -5.104], [3.846, 4.442, -5.104], [1.923, 7.773, -5.104], [5.77, 1.11, -5.104], [-1.923, 5.552, -4.318], [-3.846, 8.883, -4.318], [0.0, 2.221, -4.318], [1.923, 5.552, -4.318], [0.0, 8.883, -4.318], [3.846, 2.221, -4.318], [5.77, 5.552, -4.318], [3.846, 8.883, -4.318], [7.693, 2.221, -4.318], [-1.923, 5.552, -1.963], [-3.846, 8.883, -1.963], [0.0, 2.221, -1.963], [1.923, 5.552, -1.963], [0.0, 8.883, -1.963], [3.846, 2.221, -1.963], [5.77, 5.552, -1.963], [3.846, 8.883, -1.963], [7.693, 2.221, -1.963], [0.0, 6.662, -1.178], [-1.923, 9.993, -1.178], [1.923, 3.331, -1.178], [3.846, 6.662, -1.178], [1.923, 9.993, -1.178], [5.77, 3.331, -1.178], [-3.846, 6.662, -1.178], [0.0, 0.0, -1.178], [-1.923, 3.331, -1.178], [0.0, 6.662, 1.178], [-1.923, 9.993, 1.178], [1.923, 3.331, 1.178], [3.846, 6.662, 1.178], [1.923, 9.993, 1.178], [5.77, 3.331, 1.178], [-3.846, 6.662, 1.178], [5.77, 9.993, 1.178], [-1.923, 3.331, 1.178], [1.923, 7.773, 1.963], [5.77, 1.11, 1.963], [3.846, 4.442, 1.963], [5.77, 7.773, 1.963], [9.616, 1.11, 1.963], [7.693, 4.442, 1.963], [-1.923, 7.773, 1.963], [1.923, 1.11, 1.963], [0.0, 4.442, 1.963], [1.923, 7.773, 4.318], [5.77, 1.11, 4.318], [3.846, 4.442, 4.318], [5.77, 7.773, 4.318], [9.616, 1.11, 4.318], [7.693, 4.442, 4.318], [-1.923, 7.773, 4.318], [1.923, 1.11, 4.318], [0.0, 4.442, 4.318], [3.846, 8.883, 5.104], [7.693, 2.221, 5.104], [5.77, 5.552, 5.104], [-3.846, 8.883, 5.104], [0.0, 2.221, 5.104], [-1.923, 5.552, 5.104], [0.0, 8.883, 5.104], [3.846, 2.221, 5.104], [1.923, 5.552, 5.104], [5.765, 5.555, 7.452], [7.701, 2.218, 7.458], [3.825, 2.215, 7.46], [1.906, 5.554, 7.462], [-0.006, 8.871, 7.463], [-1.919, 5.554, 7.46], [-3.862, 8.883, 7.469], [3.851, 8.883, 7.468], [-0.005, 2.211, 7.476], [5.762, 3.325, 8.208], [-1.93, 9.983, 8.237], [1.917, 9.986, 8.233], [3.834, 6.656, 8.232], [-3.845, 6.656, 8.235], [1.908, 3.34, 8.261], [-1.92, 3.341, 8.256], [-0.007, 6.657, 8.301], [5.763, 9.989, 8.327], [5.756, 3.318, 10.544], [3.854, 0.015, 10.592], [7.665, 0.017, 10.586], [3.842, 6.618, 10.586], [7.679, 6.612, 10.59], [1.935, 3.356, 10.629], [9.578, 3.361, 10.621], [-0.011, 6.669, 10.723], [5.762, 9.99, 10.74], [-1.985, 7.79, 11.417], [1.962, 7.793, 11.406], [5.761, 7.699, 11.422], [1.963, 1.14, 11.448], [9.558, 1.145, 11.432], [5.76, 1.084, 11.475], [3.841, 4.44, 11.501], [7.668, 4.434, 11.507], [-0.015, 4.406, 11.507], [5.742, 3.261, 13.446], [-0.05, 6.371, 13.57], [5.778, 6.92, 13.66], [-2.638, 8.075, 13.7], [2.565, 8.064, 13.693], [8.955, 1.462, 13.696], [2.55, 1.4, 13.726], [-0.024, 3.416, 13.734], [-0.042, 9.69, 14.428], [2.675, 4.938, 14.494], [-2.738, 4.95, 14.507], [5.741, 9.891, 14.485], [7.224, 2.371, 15.868], [4.263, 2.343, 15.884], [5.746, 4.932, 15.889], [7.189, 7.345, 16.016], [4.298, 7.341, 15.972], [2.813, 9.898, 15.985], [-2.885, 9.862, 16.067], [1.348, 7.342, 16.12], [10.05, 2.385, 16.088], [1.428, 2.363, 16.096], [-1.406, 7.339, 16.135], [-0.02, 4.932, 16.186], [8.621, 4.856, 17.735], [5.825, 9.954, 17.695], [2.86, 4.714, 17.692], [-0.158, 9.91, 17.646], [-0.036, 3.208, 18.26], [-2.951, 8.132, 18.219], [5.746, 3.207, 18.059], [2.926, 8.234, 18.118], [5.762, 6.538, 18.79], [8.634, 1.589, 18.788], [-0.073, 6.527, 18.926], [2.841, 1.548, 18.819], [-1.479, 4.043, 20.438], [-4.374, 9.046, 20.346], [4.292, 4.005, 20.305], [1.38, 9.08, 20.176], [7.198, 4.014, 20.282], [4.312, 9.096, 20.266], [1.424, 4.047, 20.434], [-1.514, 9.042, 20.361], [-2.946, 6.515, 20.446], [0.003, 1.561, 20.401], [2.879, 6.495, 20.186], [5.708, 1.515, 20.267], [5.759, 6.099, 21.991], [8.704, 1.374, 21.976], [-0.083, 6.242, 22.207], [2.866, 1.354, 22.016], [8.566, 4.791, 22.6], [5.723, 9.873, 22.505], [2.917, 5.018, 22.512], [0.012, 9.762, 22.473], [2.722, 8.116, 22.773], [5.815, 3.021, 22.944], [-2.909, 8.13, 23.098], [-0.015, 3.14, 23.131]]}, "structure_relaxed_in_r2scan": {"lattice_angstrom": [[11.539, 0.0, 0.0], [-5.77, 9.993, 0.0], [-1.082, 2.142, 40.766]], "species": ["Au", "Au", "Au", "Au", "Au", "Au", "Au", "Au", "Au", "Au", "Au", "Au", "Au", "Ca", "Au", "Au", "Au", "Au", "Ca", "Ca", "Au", "Au", "Ca", "Ca", "Au", "Si", "Si", "Si", "Si", "Si", "Si", "Si", "Si", "Si", "Si", "Si", "Si", "Si", "Si", "Si", "Si", "Si", "Si", "Si", "Si", "Si", "Si", "Si", "Si", "Si", "Si", "Si", "Si", "Si", "Si", "Si", "Si", "Si", "Si", "Si", "Si", "Si", "Si", "Si", "Si", "Si", "Si", "Si", "Si", "Si", "Si", "Si", "Si", "Si", "Si", "Si", "Si", "Si", "Si", "Si", "Si", "Si", "Si", "Si", "Si", "Si", "Si", "Si", "Si", "Si", "Si", "Si", "Si", "Si", "Si", "Si", "Si", "Si", "Si", "Si", "Si", "Si", "Si", "Si", "Si", "Si", "Si", "Si", "Si", "Si", "Si", "Si", "Si", "Si", "Si", "Si", "Si", "Si", "Si", "Si", "Si", "Si", "Si", "Si", "Si", "Si", "Si", "Si", "Si", "Si", "Si", "Si", "Si", "Si", "Si", "Si", "Si", "Si", "Si", "Si", "Si", "Si", "Si", "Si", "Si", "Si", "Si", "Si", "Si", "Si", "Si", "Si", "Si", "Si", "Si", "Si", "Si", "Si", "Si", "Si", "Si", "Si", "Si", "Si", "Si", "Si", "Si", "Si", "Si", "Ca", "Au", "Au", "Au", "Au", "Au", "Au", "Au", "Ca", "Ca", "Ca", "Ca", "Au", "Au", "Au", "Au", "Au", "Au", "Au", "Au", "Au", "Au", "Au", "Au", "Au", "Au", "Au", "Au", "Au", "Au", "Au", "Au", "Ca", "Ca", "Ca", "Ca", "Au", "Au", "Au", "Au", "Au", "Au", "Au", "Au", "Au", "Au", "Au", "Au", "Au", "Au", "Au", "Au", "Au", "Au", "Au", "Au", "Ca", "Ca", "Ca", "Ca"], "cartesian_positions_angstrom": [[6.514, 5.634, -16.568], [4.046, 0.833, -16.578], [9.764, 0.63, -16.291], [2.698, 8.103, -16.204], [0.916, 5.858, -16.196], [-3.202, 8.439, -16.056], [2.439, 3.364, -16.095], [8.279, 3.638, -15.882], [-0.452, 8.358, -16.151], [-0.438, 3.379, -15.963], [5.517, 8.201, -15.923], [5.38, 3.276, -15.889], [7.018, 0.423, -14.969], [4.299, 5.817, -14.278], [-1.142, 5.272, -13.96], [3.891, 8.995, -13.839], [0.912, 2.047, -13.767], [3.762, 2.708, -13.697], [7.702, 6.238, -13.874], [9.542, 2.071, -13.649], [-4.62, 9.164, -13.69], [1.68, 4.762, -13.658], [1.134, 7.64, -13.644], [-1.714, 9.857, -13.702], [6.722, 2.841, -13.542], [-1.791, 5.529, -11.575], [5.788, 5.552, -11.558], [3.805, 8.923, -11.463], [0.122, 2.149, -11.428], [3.851, 2.273, -11.346], [-3.888, 8.872, -11.412], [7.602, 2.301, -11.345], [1.948, 5.512, -11.377], [-0.057, 8.934, -11.374], [-1.87, 3.326, -10.695], [3.89, 6.681, -10.672], [-3.792, 6.613, -10.701], [7.652, 0.04, -10.623], [0.019, 6.693, -10.605], [5.747, 9.959, -10.57], [3.796, 0.022, -10.572], [1.926, 3.326, -10.506], [5.737, 3.426, -10.526], [9.642, 3.314, -8.3], [-3.813, 6.639, -8.31], [3.851, 6.671, -8.289], [7.692, 0.014, -8.262], [0.022, 6.658, -8.249], [5.753, 9.973, -8.225], [-1.938, 10.0, -8.221], [1.922, 3.326, -8.178], [5.758, 3.357, -8.194], [5.791, 7.744, -7.481], [7.719, 4.434, -7.476], [1.937, 7.784, -7.471], [-1.915, 7.763, -7.475], [9.611, 1.109, -7.461], [5.768, 1.12, -7.462], [-0.006, 4.443, -7.455], [3.839, 4.467, -7.443], [1.905, 1.098, -7.444], [7.693, 4.442, -5.104], [5.77, 7.773, -5.104], [9.616, 1.11, -5.104], [0.0, 4.442, -5.104], [-1.923, 7.773, -5.104], [1.923, 1.11, -5.104], [3.846, 4.442, -5.104], [1.923, 7.773, -5.104], [5.77, 1.11, -5.104], [-1.923, 5.552, -4.318], [-3.846, 8.883, -4.318], [0.0, 2.221, -4.318], [1.923, 5.552, -4.318], [0.0, 8.883, -4.318], [3.846, 2.221, -4.318], [5.77, 5.552, -4.318], [3.846, 8.883, -4.318], [7.693, 2.221, -4.318], [-1.923, 5.552, -1.963], [-3.846, 8.883, -1.963], [0.0, 2.221, -1.963], [1.923, 5.552, -1.963], [0.0, 8.883, -1.963], [3.846, 2.221, -1.963], [5.77, 5.552, -1.963], [3.846, 8.883, -1.963], [7.693, 2.221, -1.963], [0.0, 6.662, -1.178], [-1.923, 9.993, -1.178], [1.923, 3.331, -1.178], [3.846, 6.662, -1.178], [1.923, 9.993, -1.178], [5.77, 3.331, -1.178], [-3.846, 6.662, -1.178], [0.0, 0.0, -1.178], [-1.923, 3.331, -1.178], [0.0, 6.662, 1.178], [-1.923, 9.993, 1.178], [1.923, 3.331, 1.178], [3.846, 6.662, 1.178], [1.923, 9.993, 1.178], [5.77, 3.331, 1.178], [-3.846, 6.662, 1.178], [5.77, 9.993, 1.178], [-1.923, 3.331, 1.178], [1.923, 7.773, 1.963], [5.77, 1.11, 1.963], [3.846, 4.442, 1.963], [5.77, 7.773, 1.963], [9.616, 1.11, 1.963], [7.693, 4.442, 1.963], [-1.923, 7.773, 1.963], [1.923, 1.11, 1.963], [0.0, 4.442, 1.963], [1.923, 7.773, 4.318], [5.77, 1.11, 4.318], [3.846, 4.442, 4.318], [5.77, 7.773, 4.318], [9.616, 1.11, 4.318], [7.693, 4.442, 4.318], [-1.923, 7.773, 4.318], [1.923, 1.11, 4.318], [0.0, 4.442, 4.318], [3.846, 8.883, 5.104], [7.693, 2.221, 5.104], [5.77, 5.552, 5.104], [-3.846, 8.883, 5.104], [0.0, 2.221, 5.104], [-1.923, 5.552, 5.104], [0.0, 8.883, 5.104], [3.846, 2.221, 5.104], [1.923, 5.552, 5.104], [5.765, 5.556, 7.454], [7.703, 2.226, 7.462], [3.827, 2.226, 7.464], [1.903, 5.559, 7.465], [-0.005, 8.876, 7.461], [-1.916, 5.558, 7.46], [-3.862, 8.889, 7.472], [3.854, 8.888, 7.47], [-0.002, 2.215, 7.48], [5.765, 3.33, 8.215], [-1.928, 9.992, 8.227], [1.919, 9.991, 8.22], [3.833, 6.662, 8.224], [-3.845, 6.662, 8.223], [1.906, 3.347, 8.266], [-1.914, 3.348, 8.256], [-0.011, 6.668, 8.298], [5.765, 9.995, 8.326], [5.767, 3.323, 10.552], [3.859, 0.029, 10.575], [7.675, 0.029, 10.567], [3.858, 6.621, 10.573], [7.675, 6.618, 10.572], [1.945, 3.361, 10.633], [9.593, 3.367, 10.62], [-0.009, 6.675, 10.723], [5.772, 10.001, 10.742], [-1.994, 7.806, 11.365], [1.976, 7.804, 11.354], [5.767, 7.71, 11.393], [1.978, 1.145, 11.438], [9.561, 1.148, 11.407], [5.77, 1.085, 11.451], [3.852, 4.451, 11.486], [7.683, 4.445, 11.488], [-0.002, 4.424, 11.493], [5.752, 3.254, 13.425], [0.022, 6.317, 13.641], [5.773, 6.843, 13.615], [-2.576, 8.064, 13.666], [2.531, 8.053, 13.653], [8.968, 1.518, 13.678], [2.566, 1.435, 13.726], [-0.024, 3.405, 13.726], [-0.035, 9.715, 14.382], [2.707, 4.901, 14.484], [-2.734, 4.932, 14.489], [5.734, 9.901, 14.341], [7.232, 2.396, 15.836], [4.289, 2.305, 15.86], [5.786, 4.955, 15.82], [7.18, 7.41, 15.937], [4.3, 7.354, 15.909], [2.786, 9.913, 15.916], [-2.889, 9.844, 16.053], [1.375, 7.333, 16.087], [10.07, 2.397, 16.076], [1.427, 2.36, 16.093], [-1.389, 7.332, 16.092], [0.004, 4.926, 16.237], [8.834, 4.848, 17.806], [5.89, 10.096, 17.696], [2.795, 4.62, 17.706], [-0.244, 9.796, 17.647], [-0.034, 3.175, 18.294], [-2.956, 8.041, 18.186], [5.727, 3.277, 17.998], [2.954, 8.282, 18.054], [5.772, 6.583, 18.735], [8.637, 1.613, 18.752], [-0.076, 6.537, 18.924], [2.831, 1.571, 18.806], [-1.456, 4.059, 20.484], [-4.389, 9.044, 20.268], [4.314, 4.083, 20.211], [1.36, 9.092, 20.085], [7.227, 4.057, 20.174], [4.321, 9.176, 20.18], [1.421, 4.093, 20.48], [-1.546, 9.06, 20.327], [-2.902, 6.532, 20.508], [0.049, 1.599, 20.48], [2.858, 6.522, 20.1], [5.689, 1.518, 20.143], [5.852, 6.04, 21.954], [8.778, 1.302, 21.926], [-0.133, 6.102, 22.22], [2.822, 1.174, 21.961], [8.457, 4.727, 22.603], [5.709, 9.792, 22.472], [3.033, 5.1, 22.448], [0.032, 9.814, 22.387], [2.724, 8.14, 22.692], [5.825, 2.986, 22.84], [-2.97, 8.074, 23.127], [-0.049, 3.054, 23.214]]}}, {"contact_face": "(111)", "contact_strains_percent": [6.6, 6.6], "area_angstrom2": 89.7, "formula": "Au51Ca14Si112", "electron_barrier_eV": 0.69, "hole_barrier_eV": 0.43, "interface_energy_J_per_m2": 0.11, "k_mesh": [4, 4, 1], "largest_force_eV_per_angstrom": 0.093, "relaxation_settled": true, "thickest_mixed_layer_angstrom": 0.0, "contact_atoms": 65, "contact_atoms_over_3.6_angstrom_from_the_semiconductors": 47, "structure_from_the_learned_potential": {"lattice_angstrom": [[-1.923, 9.993, 0.0], [-7.693, -6.662, 0.0], [-1.393, -2.595, 40.716]], "species": ["Au", "Au", "Au", "Au", "Au", "Au", "Au", "Au", "Au", "Au", "Ca", "Ca", "Au", "Ca", "Au", "Au", "Au", "Au", "Ca", "Si", "Si", "Si", "Si", "Si", "Si", "Si", "Si", "Si", "Si", "Si", "Si", "Si", "Si", "Si", "Si", "Si", "Si", "Si", "Si", "Si", "Si", "Si", "Si", "Si", "Si", "Si", "Si", "Si", "Si", "Si", "Si", "Si", "Si", "Si", "Si", "Si", "Si", "Si", "Si", "Si", "Si", "Si", "Si", "Si", "Si", "Si", "Si", "Si", "Si", "Si", "Si", "Si", "Si", "Si", "Si", "Si", "Si", "Si", "Si", "Si", "Si", "Si", "Si", "Si", "Si", "Si", "Si", "Si", "Si", "Si", "Si", "Si", "Si", "Si", "Si", "Si", "Si", "Si", "Si", "Si", "Si", "Si", "Si", "Si", "Si", "Si", "Si", "Si", "Si", "Si", "Si", "Si", "Si", "Si", "Si", "Si", "Si", "Si", "Si", "Si", "Si", "Si", "Si", "Si", "Si", "Si", "Si", "Si", "Si", "Si", "Si", "Ca", "Au", "Au", "Au", "Au", "Au", "Au", "Ca", "Ca", "Ca", "Au", "Au", "Au", "Au", "Au", "Au", "Au", "Au", "Au", "Au", "Au", "Au", "Au", "Au", "Au", "Ca", "Ca", "Ca", "Au", "Au", "Au", "Au", "Au", "Au", "Au", "Au", "Au", "Au", "Au", "Au", "Au", "Au", "Au", "Ca", "Ca", "Ca"], "cartesian_positions_angstrom": [[-6.949, 2.12, -16.397], [-5.767, 5.468, -16.418], [-2.991, -1.924, -16.084], [-1.583, 3.72, -16.011], [-4.215, 2.858, -16.282], [-2.053, 8.423, -16.107], [-5.74, -2.185, -16.031], [-2.03, 0.879, -15.986], [-7.982, -0.429, -15.855], [-6.3, -4.823, -15.15], [-3.092, 5.997, -14.219], [-4.615, 0.032, -14.083], [-8.052, 1.46, -13.784], [-6.079, 3.596, -13.868], [-1.712, -1.037, -13.784], [-3.202, 2.665, -13.76], [-4.064, -3.403, -13.769], [-0.664, 1.54, -13.535], [-7.547, -2.256, -13.494], [-7.712, 2.129, -11.49], [-1.876, 5.539, -11.471], [-5.73, -1.083, -11.468], [-3.799, 2.29, -11.464], [-5.757, 5.688, -11.5], [-1.889, -1.114, -11.431], [-7.713, -4.513, -11.307], [-5.788, 3.372, -10.728], [-3.816, 0.031, -10.647], [-7.659, -0.038, -10.575], [-3.79, 6.658, -10.622], [-5.768, -3.294, -10.619], [-9.579, 3.264, -10.564], [-1.905, 3.362, -10.544], [-5.776, 3.35, -8.321], [-3.837, 0.017, -8.272], [-7.679, -0.007, -8.23], [-3.838, 6.662, -8.257], [-5.773, -3.33, -8.254], [-9.601, 3.311, -8.219], [-1.92, 3.335, -8.206], [-5.761, 1.128, -7.48], [-3.844, -2.212, -7.478], [-3.856, 4.443, -7.469], [-7.685, 4.443, -7.464], [-1.912, 1.105, -7.457], [-7.685, -2.22, -7.446], [-1.915, 7.756, -7.449], [-7.693, -2.221, -5.104], [-1.923, 7.773, -5.104], [-5.77, 1.11, -5.104], [-7.693, 4.442, -5.104], [-1.923, 1.11, -5.104], [-3.846, 4.442, -5.104], [-3.846, -2.221, -5.104], [-5.77, -1.11, -4.318], [-7.693, 2.221, -4.318], [-3.846, 2.221, -4.318], [-5.77, 5.552, -4.318], [-7.693, -4.442, -4.318], [-1.923, 5.552, -4.318], [-1.923, -1.11, -4.318], [-5.77, -1.11, -1.963], [-7.693, 2.221, -1.963], [-3.846, 2.221, -1.963], [-5.77, 5.552, -1.963], [-7.693, -4.442, -1.963], [-1.923, 5.552, -1.963], [-1.923, -1.11, -1.963], [-3.846, 0.0, -1.178], [-5.77, 3.331, -1.178], [-1.923, 3.331, -1.178], [-3.846, 6.662, -1.178], [-5.77, -3.331, -1.178], [-7.693, 0.0, -1.178], [-1.923, 9.993, -1.178], [-3.846, 0.0, 1.178], [-5.77, 3.331, 1.178], [-1.923, 3.331, 1.178], [-3.846, 6.662, 1.178], [-5.77, -3.331, 1.178], [-7.693, 0.0, 1.178], [-1.923, 9.993, 1.178], [-1.923, 1.11, 1.963], [-3.846, 4.442, 1.963], [-7.693, -2.221, 1.963], [-1.923, 7.773, 1.963], [-3.846, -2.221, 1.963], [-5.77, 1.11, 1.963], [-7.693, 4.442, 1.963], [-1.923, 1.11, 4.318], [-3.846, 4.442, 4.318], [-7.693, -2.221, 4.318], [-1.923, 7.773, 4.318], [-3.846, -2.221, 4.318], [-5.77, 1.11, 4.318], [-7.693, 4.442, 4.318], [-7.693, -4.442, 5.104], [-1.923, 5.552, 5.104], [-5.77, -1.11, 5.104], [-7.693, 2.221, 5.104], [-1.923, -1.11, 5.104], [-3.846, 2.221, 5.104], [-5.77, 5.552, 5.104], [-7.695, 2.217, 7.455], [-5.795, -1.115, 7.456], [-1.924, -1.131, 7.46], [-7.7, -4.432, 7.46], [-5.767, 5.552, 7.467], [-3.842, 2.228, 7.469], [-1.94, 5.543, 7.474], [-3.857, -0.011, 8.184], [-9.618, 3.339, 8.212], [-5.77, -3.335, 8.242], [-5.776, 3.328, 8.251], [-7.723, -0.001, 8.261], [-3.848, 6.651, 8.305], [-1.92, 3.334, 8.307], [-3.874, -0.039, 10.511], [-7.682, -6.586, 10.554], [-5.707, -3.331, 10.596], [-5.812, 3.322, 10.616], [-7.736, 0.012, 10.632], [-3.89, 6.7, 10.701], [-1.93, 3.336, 10.711], [-5.769, 1.081, 11.35], [-1.972, 1.058, 11.352], [-1.946, 7.9, 11.423], [-7.617, -2.233, 11.425], [-3.91, 4.421, 11.463], [-7.696, 4.462, 11.462], [-3.884, -2.165, 11.533], [-1.881, 5.735, 13.461], [-5.27, 0.447, 13.564], [-2.502, 0.352, 13.553], [-2.152, 8.666, 13.736], [-6.799, -2.021, 13.7], [-4.249, 3.887, 13.777], [-7.704, 4.512, 13.83], [-5.434, 6.867, 14.4], [-0.992, 2.522, 14.56], [-7.202, 1.714, 15.212], [-3.925, 1.663, 15.822], [-5.274, -0.909, 15.998], [-6.016, -3.785, 16.019], [-5.847, 4.333, 16.075], [-2.681, 7.021, 16.13], [-9.338, 3.687, 16.026], [-2.49, -0.776, 16.05], [-8.04, -1.203, 16.177], [-2.825, 4.243, 16.216], [-6.982, 0.778, 18.023], [-5.203, 6.773, 17.665], [-1.35, 2.127, 17.756], [-4.501, 3.102, 18.099], [-2.616, 8.951, 18.122], [-6.405, -2.282, 18.202], [-1.806, 5.519, 18.94], [-7.722, 4.406, 18.715], [-3.866, -0.024, 18.822], [-6.528, -0.73, 20.444], [-4.722, 4.927, 20.182], [-1.086, 0.482, 20.375], [-8.675, 1.699, 20.211], [-4.751, -3.003, 20.263], [-2.815, 2.75, 20.281], [-5.874, 2.243, 20.267], [-3.874, 7.687, 20.199], [-7.648, -3.552, 20.357], [-2.094, 5.104, 22.039], [-7.518, 4.59, 21.933], [-3.765, -0.373, 22.102], [-7.156, 1.023, 22.35], [-5.026, 6.578, 22.454], [-1.328, 2.052, 22.612], [-4.462, 3.2, 22.784], [-2.611, 8.637, 22.82], [-6.31, -2.421, 22.881]]}, "structure_relaxed_in_r2scan": {"lattice_angstrom": [[-1.923, 9.993, 0.0], [-7.693, -6.662, 0.0], [-1.441, -2.556, 40.634]], "species": ["Au", "Au", "Au", "Au", "Au", "Au", "Au", "Au", "Au", "Au", "Ca", "Ca", "Au", "Ca", "Au", "Au", "Au", "Au", "Ca", "Si", "Si", "Si", "Si", "Si", "Si", "Si", "Si", "Si", "Si", "Si", "Si", "Si", "Si", "Si", "Si", "Si", "Si", "Si", "Si", "Si", "Si", "Si", "Si", "Si", "Si", "Si", "Si", "Si", "Si", "Si", "Si", "Si", "Si", "Si", "Si", "Si", "Si", "Si", "Si", "Si", "Si", "Si", "Si", "Si", "Si", "Si", "Si", "Si", "Si", "Si", "Si", "Si", "Si", "Si", "Si", "Si", "Si", "Si", "Si", "Si", "Si", "Si", "Si", "Si", "Si", "Si", "Si", "Si", "Si", "Si", "Si", "Si", "Si", "Si", "Si", "Si", "Si", "Si", "Si", "Si", "Si", "Si", "Si", "Si", "Si", "Si", "Si", "Si", "Si", "Si", "Si", "Si", "Si", "Si", "Si", "Si", "Si", "Si", "Si", "Si", "Si", "Si", "Si", "Si", "Si", "Si", "Si", "Si", "Si", "Si", "Si", "Ca", "Au", "Au", "Au", "Au", "Au", "Au", "Ca", "Ca", "Ca", "Au", "Au", "Au", "Au", "Au", "Au", "Au", "Au", "Au", "Au", "Au", "Au", "Au", "Au", "Au", "Ca", "Ca", "Ca", "Au", "Au", "Au", "Au", "Au", "Au", "Au", "Au", "Au", "Au", "Au", "Au", "Au", "Au", "Au", "Ca", "Ca", "Ca"], "cartesian_positions_angstrom": [[-6.941, 1.986, -16.381], [-5.75, 5.47, -16.402], [-2.942, -1.955, -16.039], [-1.678, 3.682, -15.947], [-4.239, 2.66, -16.252], [-2.041, 8.365, -16.129], [-5.71, -2.133, -15.927], [-1.858, 0.804, -15.967], [-8.037, -0.513, -15.832], [-6.334, -4.791, -15.204], [-3.126, 5.975, -14.176], [-4.47, 0.014, -14.019], [-8.105, 1.445, -13.775], [-6.107, 3.564, -13.89], [-1.606, -1.04, -13.746], [-3.201, 2.757, -13.721], [-4.123, -3.466, -13.763], [-0.665, 1.585, -13.525], [-7.552, -2.229, -13.437], [-7.739, 2.146, -11.483], [-1.885, 5.553, -11.444], [-5.735, -1.076, -11.443], [-3.816, 2.304, -11.439], [-5.778, 5.682, -11.488], [-1.892, -1.108, -11.392], [-7.734, -4.491, -11.29], [-5.807, 3.372, -10.729], [-3.825, 0.041, -10.646], [-7.666, -0.018, -10.575], [-3.813, 6.658, -10.615], [-5.782, -3.292, -10.614], [-9.584, 3.288, -10.55], [-1.921, 3.376, -10.528], [-5.789, 3.354, -8.319], [-3.84, 0.021, -8.27], [-7.684, -0.0, -8.23], [-3.847, 6.666, -8.251], [-5.785, -3.326, -8.25], [-9.607, 3.314, -8.208], [-1.925, 3.342, -8.194], [-5.766, 1.133, -7.483], [-3.851, -2.21, -7.479], [-3.866, 4.445, -7.468], [-7.69, 4.448, -7.465], [-1.918, 1.11, -7.456], [-7.689, -2.213, -7.444], [-1.92, 7.758, -7.449], [-7.693, -2.221, -5.104], [-1.923, 7.773, -5.104], [-5.77, 1.11, -5.104], [-7.693, 4.442, -5.104], [-1.923, 1.11, -5.104], [-3.846, 4.442, -5.104], [-3.846, -2.221, -5.104], [-5.77, -1.11, -4.318], [-7.693, 2.221, -4.318], [-3.846, 2.221, -4.318], [-5.77, 5.552, -4.318], [-7.693, -4.442, -4.318], [-1.923, 5.552, -4.318], [-1.923, -1.11, -4.318], [-5.77, -1.11, -1.963], [-7.693, 2.221, -1.963], [-3.846, 2.221, -1.963], [-5.77, 5.552, -1.963], [-7.693, -4.442, -1.963], [-1.923, 5.552, -1.963], [-1.923, -1.11, -1.963], [-3.846, 0.0, -1.178], [-5.77, 3.331, -1.178], [-1.923, 3.331, -1.178], [-3.846, 6.662, -1.178], [-5.77, -3.331, -1.178], [-7.693, 0.0, -1.178], [-1.923, 9.993, -1.178], [-3.846, 0.0, 1.178], [-5.77, 3.331, 1.178], [-1.923, 3.331, 1.178], [-3.846, 6.662, 1.178], [-5.77, -3.331, 1.178], [-7.693, 0.0, 1.178], [-1.923, 9.993, 1.178], [-1.923, 1.11, 1.963], [-3.846, 4.442, 1.963], [-7.693, -2.221, 1.963], [-1.923, 7.773, 1.963], [-3.846, -2.221, 1.963], [-5.77, 1.11, 1.963], [-7.693, 4.442, 1.963], [-1.923, 1.11, 4.318], [-3.846, 4.442, 4.318], [-7.693, -2.221, 4.318], [-1.923, 7.773, 4.318], [-3.846, -2.221, 4.318], [-5.77, 1.11, 4.318], [-7.693, 4.442, 4.318], [-7.693, -4.442, 5.104], [-1.923, 5.552, 5.104], [-5.77, -1.11, 5.104], [-7.693, 2.221, 5.104], [-1.923, -1.11, 5.104], [-3.846, 2.221, 5.104], [-5.77, 5.552, 5.104], [-7.687, 2.222, 7.461], [-5.785, -1.109, 7.458], [-1.91, -1.123, 7.46], [-7.689, -4.422, 7.461], [-5.754, 5.559, 7.472], [-3.835, 2.237, 7.468], [-1.928, 5.549, 7.479], [-3.844, -0.002, 8.17], [-9.606, 3.351, 8.21], [-5.757, -3.33, 8.243], [-5.768, 3.334, 8.254], [-7.71, 0.006, 8.267], [-3.832, 6.659, 8.304], [-1.908, 3.337, 8.303], [-3.856, -0.004, 10.492], [-7.665, -6.568, 10.553], [-5.691, -3.314, 10.597], [-5.802, 3.342, 10.621], [-7.714, 0.028, 10.646], [-3.869, 6.72, 10.698], [-1.905, 3.344, 10.712], [-5.744, 1.108, 11.349], [-1.953, 1.065, 11.354], [-1.928, 7.921, 11.41], [-7.594, -2.22, 11.423], [-3.887, 4.43, 11.434], [-7.68, 4.484, 11.464], [-3.861, -2.124, 11.49], [-1.88, 5.777, 13.438], [-5.247, 0.516, 13.58], [-2.459, 0.294, 13.562], [-2.056, 8.69, 13.733], [-6.811, -1.935, 13.708], [-4.247, 3.993, 13.761], [-7.734, 4.53, 13.836], [-5.542, 6.894, 14.303], [-0.968, 2.547, 14.454], [-7.136, 1.786, 15.314], [-3.77, 1.56, 15.83], [-5.368, -0.871, 15.991], [-6.039, -3.747, 16.033], [-5.803, 4.46, 16.037], [-2.751, 6.952, 16.122], [-9.406, 3.713, 15.966], [-2.574, -0.947, 16.023], [-8.095, -1.156, 16.177], [-2.822, 4.147, 16.204], [-6.896, 0.757, 18.082], [-5.242, 6.759, 17.695], [-1.345, 2.063, 17.751], [-4.677, 2.944, 18.011], [-2.648, 8.984, 18.067], [-6.513, -2.236, 18.23], [-1.79, 5.54, 18.932], [-7.818, 4.415, 18.642], [-3.839, -0.04, 18.783], [-6.286, -0.71, 20.507], [-4.73, 4.909, 20.033], [-1.179, 0.457, 20.347], [-8.703, 1.723, 20.14], [-4.817, -3.122, 20.208], [-2.845, 2.801, 20.199], [-5.963, 2.325, 20.3], [-3.881, 7.636, 20.11], [-7.726, -3.545, 20.388], [-2.01, 4.95, 21.989], [-7.433, 4.501, 21.796], [-3.7, -0.383, 22.093], [-7.236, 1.013, 22.333], [-5.044, 6.554, 22.351], [-1.396, 1.914, 22.607], [-4.469, 3.17, 22.78], [-2.594, 8.529, 22.749], [-6.294, -2.489, 22.864]]}}, {"contact_face": "(111)", "contact_strains_percent": [6.6, 6.6], "area_angstrom2": 89.7, "formula": "Au50Ca14Si112", "electron_barrier_eV": 0.65, "hole_barrier_eV": 0.47, "interface_energy_J_per_m2": 0.13, "k_mesh": [4, 4, 1], "largest_force_eV_per_angstrom": 0.07, "relaxation_settled": true, "thickest_mixed_layer_angstrom": 0.0, "contact_atoms": 64, "contact_atoms_over_3.6_angstrom_from_the_semiconductors": 47, "structure_from_the_learned_potential": {"lattice_angstrom": [[-1.923, 9.993, 0.0], [-7.693, -6.662, 0.0], [-0.99, 1.989, 40.654]], "species": ["Au", "Au", "Au", "Au", "Au", "Au", "Au", "Au", "Ca", "Ca", "Ca", "Ca", "Au", "Au", "Au", "Au", "Au", "Au", "Si", "Si", "Si", "Si", "Si", "Si", "Si", "Si", "Si", "Si", "Si", "Si", "Si", "Si", "Si", "Si", "Si", "Si", "Si", "Si", "Si", "Si", "Si", "Si", "Si", "Si", "Si", "Si", "Si", "Si", "Si", "Si", "Si", "Si", "Si", "Si", "Si", "Si", "Si", "Si", "Si", "Si", "Si", "Si", "Si", "Si", "Si", "Si", "Si", "Si", "Si", "Si", "Si", "Si", "Si", "Si", "Si", "Si", "Si", "Si", "Si", "Si", "Si", "Si", "Si", "Si", "Si", "Si", "Si", "Si", "Si", "Si", "Si", "Si", "Si", "Si", "Si", "Si", "Si", "Si", "Si", "Si", "Si", "Si", "Si", "Si", "Si", "Si", "Si", "Si", "Si", "Si", "Si", "Si", "Si", "Si", "Si", "Si", "Si", "Si", "Si", "Si", "Si", "Si", "Si", "Si", "Si", "Si", "Si", "Si", "Si", "Si", "Ca", "Au", "Au", "Au", "Au", "Au", "Au", "Ca", "Ca", "Ca", "Au", "Au", "Au", "Au", "Au", "Au", "Au", "Au", "Au", "Au", "Au", "Au", "Au", "Au", "Au", "Ca", "Ca", "Ca", "Au", "Au", "Au", "Au", "Au", "Au", "Au", "Au", "Au", "Au", "Au", "Au", "Au", "Au", "Au", "Ca", "Ca", "Ca"], "cartesian_positions_angstrom": [[-2.592, 1.393, -16.269], [-3.962, -1.512, -16.008], [-8.492, 0.483, -16.183], [-6.25, 5.616, -16.27], [-7.492, -4.618, -16.137], [-5.587, 0.963, -16.054], [-7.516, 3.097, -16.167], [-1.723, 4.126, -16.042], [-3.628, 6.556, -15.331], [-0.203, 0.042, -13.875], [-5.601, -3.272, -13.848], [-5.532, 3.585, -13.882], [-7.604, 1.528, -13.773], [-1.336, 5.692, -13.755], [-0.822, 2.887, -13.678], [-5.54, -0.414, -13.689], [-3.418, 1.678, -13.719], [-2.796, -1.237, -13.591], [-5.759, 5.552, -11.574], [-7.659, 2.18, -11.464], [-7.717, -4.38, -11.455], [-1.878, 5.564, -11.438], [-1.954, -1.138, -11.362], [-5.753, -1.051, -11.384], [-3.793, 2.188, -11.402], [-1.9, 10.007, -10.683], [-3.848, 6.617, -10.654], [-5.737, -3.329, -10.65], [-5.756, 3.348, -10.653], [-1.918, 3.362, -10.578], [-7.689, 0.004, -10.547], [-3.836, 0.005, -10.512], [-9.611, 3.336, -8.291], [-3.842, 6.65, -8.28], [-5.762, -3.328, -8.274], [-5.757, 3.333, -8.275], [-1.92, 3.34, -8.228], [-7.688, 0.005, -8.21], [-3.839, 0.002, -8.187], [-7.685, 4.44, -7.482], [-1.93, 7.776, -7.471], [-3.836, -2.233, -7.462], [-3.844, 4.444, -7.457], [-1.908, 1.117, -7.457], [-7.684, -2.221, -7.456], [-5.766, 1.121, -7.449], [-7.693, -2.221, -5.104], [-1.923, 7.773, -5.104], [-5.77, 1.11, -5.104], [-7.693, 4.442, -5.104], [-1.923, 1.11, -5.104], [-3.846, 4.442, -5.104], [-3.846, -2.221, -5.104], [-5.77, -1.11, -4.318], [-7.693, 2.221, -4.318], [-3.846, 2.221, -4.318], [-5.77, 5.552, -4.318], [-7.693, -4.442, -4.318], [-1.923, 5.552, -4.318], [-1.923, -1.11, -4.318], [-5.77, -1.11, -1.963], [-7.693, 2.221, -1.963], [-3.846, 2.221, -1.963], [-5.77, 5.552, -1.963], [-7.693, -4.442, -1.963], [-1.923, 5.552, -1.963], [-1.923, -1.11, -1.963], [-3.846, 0.0, -1.178], [-5.77, 3.331, -1.178], [-1.923, 3.331, -1.178], [-3.846, 6.662, -1.178], [-5.77, -3.331, -1.178], [-7.693, 0.0, -1.178], [-1.923, 9.993, -1.178], [-3.846, 0.0, 1.178], [-5.77, 3.331, 1.178], [-1.923, 3.331, 1.178], [-3.846, 6.662, 1.178], [-5.77, -3.331, 1.178], [-7.693, 0.0, 1.178], [-1.923, 9.993, 1.178], [-1.923, 1.11, 1.963], [-3.846, 4.442, 1.963], [-7.693, -2.221, 1.963], [-1.923, 7.773, 1.963], [-3.846, -2.221, 1.963], [-5.77, 1.11, 1.963], [-7.693, 4.442, 1.963], [-1.923, 1.11, 4.318], [-3.846, 4.442, 4.318], [-7.693, -2.221, 4.318], [-1.923, 7.773, 4.318], [-3.846, -2.221, 4.318], [-5.77, 1.11, 4.318], [-7.693, 4.442, 4.318], [-7.693, -4.442, 5.104], [-1.923, 5.552, 5.104], [-5.77, -1.11, 5.104], [-7.693, 2.221, 5.104], [-1.923, -1.11, 5.104], [-3.846, 2.221, 5.104], [-5.77, 5.552, 5.104], [-5.761, -1.125, 7.457], [-7.698, -4.441, 7.456], [-7.691, 2.234, 7.46], [-1.939, -1.12, 7.46], [-3.859, 2.226, 7.463], [-1.943, 5.551, 7.473], [-5.766, 5.54, 7.472], [-7.689, -0.001, 8.184], [-0.022, -0.002, 8.22], [-3.851, 0.009, 8.241], [-1.928, 3.322, 8.254], [-5.764, -3.353, 8.257], [-3.866, 6.665, 8.303], [-5.773, 3.332, 8.298], [-7.66, -0.005, 10.511], [-0.087, -0.025, 10.569], [-3.894, 0.071, 10.598], [-1.919, 3.295, 10.623], [-5.774, -3.374, 10.626], [-3.879, 6.657, 10.706], [-5.797, 3.278, 10.691], [-1.882, 7.747, 11.335], [-7.689, -2.213, 11.33], [-7.799, 4.358, 11.423], [-3.903, -2.125, 11.422], [-1.957, 1.095, 11.496], [-3.823, 4.399, 11.459], [-5.82, 1.057, 11.537], [-5.96, 5.579, 13.441], [-7.418, -1.489, 13.549], [-8.662, 1.003, 13.519], [-8.293, 3.817, 13.739], [-4.453, -1.476, 13.693], [-3.205, 4.359, 13.765], [-2.003, 1.097, 13.892], [-5.178, 1.941, 14.388], [-3.574, 7.961, 14.614], [-7.482, -3.725, 15.329], [-1.443, 5.636, 15.858], [-6.223, -0.718, 15.947], [-7.718, 1.652, 16.009], [-6.85, 4.268, 16.132], [-3.502, -0.007, 16.073], [-4.454, -2.807, 16.166], [-4.167, 5.403, 16.137], [-2.791, 2.877, 16.111], [-0.248, 0.08, 16.061], [-5.242, 2.025, 17.67], [-6.673, -2.999, 18.113], [-3.178, 7.835, 17.773], [-1.874, 1.077, 17.986], [-5.798, 5.606, 18.286], [-7.782, -0.054, 18.137], [-8.354, 3.273, 18.814], [-2.579, 4.585, 18.774], [-4.486, -1.052, 18.976], [-3.474, 1.705, 20.134], [-5.44, -4.257, 20.477], [-1.638, 7.419, 20.342], [-6.444, 1.13, 20.27], [-0.614, 2.328, 20.063], [-4.427, 6.699, 20.358], [-5.308, 3.791, 20.241], [-7.644, -1.536, 20.419], [-1.639, -0.498, 20.301], [-8.038, 3.272, 22.03], [-2.462, 4.651, 22.004], [-3.957, -0.819, 22.329], [-5.011, 2.085, 22.409], [-7.037, -3.265, 22.351], [-3.303, 7.877, 22.586], [-1.734, 1.354, 22.745], [-5.506, 5.407, 22.89], [-7.737, 0.18, 22.991]]}, "structure_relaxed_in_r2scan": {"lattice_angstrom": [[-1.923, 9.993, 0.0], [-7.693, -6.662, 0.0], [-0.963, 1.966, 40.59]], "species": ["Au", "Au", "Au", "Au", "Au", "Au", "Au", "Au", "Ca", "Ca", "Ca", "Ca", "Au", "Au", "Au", "Au", "Au", "Au", "Si", "Si", "Si", "Si", "Si", "Si", "Si", "Si", "Si", "Si", "Si", "Si", "Si", "Si", "Si", "Si", "Si", "Si", "Si", "Si", "Si", "Si", "Si", "Si", "Si", "Si", "Si", "Si", "Si", "Si", "Si", "Si", "Si", "Si", "Si", "Si", "Si", "Si", "Si", "Si", "Si", "Si", "Si", "Si", "Si", "Si", "Si", "Si", "Si", "Si", "Si", "Si", "Si", "Si", "Si", "Si", "Si", "Si", "Si", "Si", "Si", "Si", "Si", "Si", "Si", "Si", "Si", "Si", "Si", "Si", "Si", "Si", "Si", "Si", "Si", "Si", "Si", "Si", "Si", "Si", "Si", "Si", "Si", "Si", "Si", "Si", "Si", "Si", "Si", "Si", "Si", "Si", "Si", "Si", "Si", "Si", "Si", "Si", "Si", "Si", "Si", "Si", "Si", "Si", "Si", "Si", "Si", "Si", "Si", "Si", "Si", "Si", "Ca", "Au", "Au", "Au", "Au", "Au", "Au", "Ca", "Ca", "Ca", "Au", "Au", "Au", "Au", "Au", "Au", "Au", "Au", "Au", "Au", "Au", "Au", "Au", "Au", "Au", "Ca", "Ca", "Ca", "Au", "Au", "Au", "Au", "Au", "Au", "Au", "Au", "Au", "Au", "Au", "Au", "Au", "Au", "Au", "Ca", "Ca", "Ca"], "cartesian_positions_angstrom": [[-2.585, 1.357, -16.303], [-4.052, -1.527, -15.972], [-8.483, 0.505, -16.182], [-6.218, 5.608, -16.256], [-7.512, -4.637, -16.098], [-5.564, 1.023, -16.024], [-7.53, 3.132, -16.134], [-1.69, 4.144, -16.036], [-3.613, 6.577, -15.225], [-0.251, 0.038, -13.852], [-5.589, -3.28, -13.824], [-5.54, 3.556, -13.84], [-7.645, 1.548, -13.767], [-1.241, 5.678, -13.738], [-0.826, 2.904, -13.653], [-5.592, -0.428, -13.682], [-3.416, 1.667, -13.737], [-2.854, -1.224, -13.569], [-5.753, 5.56, -11.562], [-7.661, 2.184, -11.45], [-7.719, -4.387, -11.434], [-1.871, 5.559, -11.434], [-1.953, -1.149, -11.352], [-5.766, -1.058, -11.37], [-3.787, 2.18, -11.403], [-1.903, 10.001, -10.681], [-3.838, 6.612, -10.656], [-5.735, -3.334, -10.65], [-5.75, 3.349, -10.659], [-1.923, 3.359, -10.573], [-7.689, 0.005, -10.542], [-3.839, -0.005, -10.516], [-9.613, 3.334, -8.287], [-3.835, 6.645, -8.281], [-5.768, -3.327, -8.274], [-5.757, 3.327, -8.279], [-1.928, 3.341, -8.223], [-7.693, 0.001, -8.206], [-3.842, -0.0, -8.186], [-7.684, 4.44, -7.488], [-1.931, 7.775, -7.47], [-3.835, -2.237, -7.468], [-3.849, 4.443, -7.457], [-1.909, 1.114, -7.459], [-7.687, -2.225, -7.456], [-5.769, 1.117, -7.451], [-7.693, -2.221, -5.104], [-1.923, 7.773, -5.104], [-5.77, 1.11, -5.104], [-7.693, 4.442, -5.104], [-1.923, 1.11, -5.104], [-3.846, 4.442, -5.104], [-3.846, -2.221, -5.104], [-5.77, -1.11, -4.318], [-7.693, 2.221, -4.318], [-3.846, 2.221, -4.318], [-5.77, 5.552, -4.318], [-7.693, -4.442, -4.318], [-1.923, 5.552, -4.318], [-1.923, -1.11, -4.318], [-5.77, -1.11, -1.963], [-7.693, 2.221, -1.963], [-3.846, 2.221, -1.963], [-5.77, 5.552, -1.963], [-7.693, -4.442, -1.963], [-1.923, 5.552, -1.963], [-1.923, -1.11, -1.963], [-3.846, 0.0, -1.178], [-5.77, 3.331, -1.178], [-1.923, 3.331, -1.178], [-3.846, 6.662, -1.178], [-5.77, -3.331, -1.178], [-7.693, 0.0, -1.178], [-1.923, 9.993, -1.178], [-3.846, 0.0, 1.178], [-5.77, 3.331, 1.178], [-1.923, 3.331, 1.178], [-3.846, 6.662, 1.178], [-5.77, -3.331, 1.178], [-7.693, 0.0, 1.178], [-1.923, 9.993, 1.178], [-1.923, 1.11, 1.963], [-3.846, 4.442, 1.963], [-7.693, -2.221, 1.963], [-1.923, 7.773, 1.963], [-3.846, -2.221, 1.963], [-5.77, 1.11, 1.963], [-7.693, 4.442, 1.963], [-1.923, 1.11, 4.318], [-3.846, 4.442, 4.318], [-7.693, -2.221, 4.318], [-1.923, 7.773, 4.318], [-3.846, -2.221, 4.318], [-5.77, 1.11, 4.318], [-7.693, 4.442, 4.318], [-7.693, -4.442, 5.104], [-1.923, 5.552, 5.104], [-5.77, -1.11, 5.104], [-7.693, 2.221, 5.104], [-1.923, -1.11, 5.104], [-3.846, 2.221, 5.104], [-5.77, 5.552, 5.104], [-5.758, -1.121, 7.46], [-7.694, -4.439, 7.463], [-7.689, 2.239, 7.462], [-1.937, -1.119, 7.462], [-3.858, 2.232, 7.465], [-1.941, 5.554, 7.475], [-5.759, 5.546, 7.474], [-7.688, 0.003, 8.179], [-0.023, -0.002, 8.225], [-3.843, 0.015, 8.24], [-1.925, 3.324, 8.255], [-5.756, -3.351, 8.258], [-3.859, 6.669, 8.312], [-5.77, 3.341, 8.301], [-7.669, -0.004, 10.505], [-0.082, -0.024, 10.579], [-3.888, 0.075, 10.596], [-1.92, 3.294, 10.626], [-5.766, -3.366, 10.629], [-3.872, 6.665, 10.724], [-5.796, 3.278, 10.689], [-1.87, 7.753, 11.364], [-7.688, -2.216, 11.307], [-7.793, 4.365, 11.41], [-3.899, -2.11, 11.427], [-1.953, 1.097, 11.495], [-3.817, 4.397, 11.458], [-5.826, 1.052, 11.506], [-5.968, 5.582, 13.417], [-7.466, -1.53, 13.541], [-8.662, 1.02, 13.571], [-8.313, 3.845, 13.727], [-4.49, -1.482, 13.704], [-3.234, 4.398, 13.78], [-2.0, 1.102, 13.899], [-5.164, 1.913, 14.316], [-3.612, 8.028, 14.583], [-7.535, -3.73, 15.396], [-1.462, 5.674, 15.777], [-6.266, -0.766, 15.931], [-7.588, 1.665, 16.021], [-6.748, 4.249, 16.086], [-3.561, 0.022, 16.047], [-4.546, -2.853, 16.154], [-4.145, 5.528, 16.147], [-2.879, 2.887, 16.121], [-0.176, 0.032, 16.03], [-5.22, 2.016, 17.692], [-6.623, -2.994, 18.175], [-3.229, 7.9, 17.788], [-1.825, 1.027, 17.933], [-5.813, 5.628, 18.291], [-7.876, -0.084, 18.098], [-8.346, 3.272, 18.777], [-2.613, 4.586, 18.736], [-4.443, -1.063, 18.976], [-3.438, 1.712, 20.081], [-5.447, -4.404, 20.511], [-1.627, 7.475, 20.35], [-6.456, 1.108, 20.188], [-0.6, 2.333, 19.993], [-4.403, 6.703, 20.329], [-5.284, 3.749, 20.192], [-7.74, -1.527, 20.386], [-1.654, -0.49, 20.292], [-8.02, 3.184, 21.992], [-2.463, 4.686, 21.971], [-3.923, -0.809, 22.31], [-5.016, 1.993, 22.342], [-7.021, -3.229, 22.303], [-3.339, 7.883, 22.572], [-1.652, 1.353, 22.711], [-5.48, 5.397, 22.866], [-7.71, 0.157, 22.984]]}}], "notes_on_the_results": {"notes": ["the search could add or remove atoms at the chemical potentials given, as if from a reservoir, and the interface energy includes what that gained; had the two crystals been their only source, with pure elements left over, the same cells would give 0.62 J/m², or less if those elements reacted in turn"]}, "run_times": ["structure search with the learned potential PET-MAD, 3 runs (176 to 229 atoms): 886 to 1,581 s each on 16 vCPUs (AMD EPYC).", "r²SCAN relaxation in our DFT code, 3 runs (176 to 229 atoms): 181 to 511 s each on 16 vCPUs (AMD EPYC).", "r²SCAN single point in our DFT code (229 atoms): 1,659 s on 60 vCPUs (Intel Xeon).", "r²SCAN single point in our DFT code, 2 runs (176 to 177 atoms): 381 s each on 16 vCPUs (AMD EPYC)."]}